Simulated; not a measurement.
{"step": "Ru(C2H5)Cp(CO)2* + O* → Ru(C2H5)Cp(CO)* + CO2*", "abbreviations": {"Cp": "cyclopentadienyl, C5H5"}, "face": "Ru(0001)", "about": "Part of a network of reactions for the thermal atomic layer deposition of Ru on itself. The slab was cut from the crystal at rev-vdW-DF2's lattice (a = 2.711, c = 4.276 Å), and is 6.4 Å thick, with its lowest 50% of atoms held. In rev-vdW-DF2's tests of this slab with Cl, CO and an adatom, a finer k-mesh than the energies' moved an energy of adsorption by up to 0.01 eV (0.5%), a wider cell (where the site was the same) by 0.01 eV (0.6%), and more held layers by 0.07 eV (3.3%), where the percentages are of those energies' mean size.", "method": "Plane-wave PAW DFT in our DFT code. rev-vdW-DF2 made the structures and vibrations, from starts that learned potentials proposed, and r²SCAN+rVV10, optB88-vdW and RPBE are single points on those structures. optB88-vdW is close kin to rev-vdW-DF2, so their agreement shows little, and RPBE has no dispersion, so it binds large fragments too weakly. A star marks what is adsorbed. Each fragment is alone in its cell on a clean face, where a film that grows is crowded and rough. Energies are electronic, with no zero-point energy unless they say so. The slab is Ru100, with its lowest 50 atoms held, in a cell of 1.59 nm² by 25 Å, with a dipole correction. Its k-mesh is 2×2 shifted for structures and 3×3 shifted for energies, which are extrapolated from a Gaussian smearing of 0.2 eV. Each energy had a search for lower electronic states. rev-vdW-DF2's also tested for a magnet, and the other methods have spin only where it found one. Wavenumbers are with the slab held still, so by the reduced mass the stretch of a bond to one of its atoms is too low, by up to about half where that atom is much the lighter. Reactants and products are each at their lowest found, and apart, from runs that aren't among those timed here. For a metal complex that any cycle doses, a whole silane, H2, O2, O3 and N2O, that is only among the forms in which it lands from the gas. Atoms count as bonded within 1.22 times the sum of their covalent radii plus 0.1 Å, and hollows of different stacking aren't told apart.", "search": "The learned potential PET-MAD began 18 scans and 40 guesses with the bonds half made, and refined the lowest, which it also tried at 24 other places. Another learned potential climbed from 32 copies of the lowest tops. DFT tried 2 of the lowest paths, and a lower one may exist. Moves between sites and conformers are taken to be faster than the step. One calculator jumped between all these structures, which is the likely cause of any warning on its trajectory's energy.", "known_errors": ["Against 15 barriers of small molecules on Ru, Rh, Ir and NiAl, derived from measurements (three are those of functionals that match molecular beams, one of them RPBE), the mean absolute error was 0.41 eV (46% of the mean size) in rev-vdW-DF2, 0.50 (55%) in r²SCAN+rVV10, 0.35 (39%) in optB88-vdW and 0.16 (18%) in RPBE. On average rev-vdW-DF2 put the 7 from the gas 0.56 eV (77%) too low, the 5 splittings on the surface 0.29 eV (31%) too low and the 3 recombinations 0.28 eV (22%) too high. In rev-vdW-DF2, 29 differences between them of over 0.2 eV (0.87 on average) were 58% off, and 86% had the right sign. So rev-vdW-DF2 missed our pass mark (0.2 eV and 25%, with differences under 50% off and 85% right in sign). RPBE met it. Trends between faces are barely tested. No measured case had a halogen, a precursor or a large ligand, or was on Mo or a silicide.", "In all 26 whole reactions that were checked against tabulated enthalpies (of metal halides, carbonyls and RuO₄), all four methods put the way from the gaseous precursor to the film too far uphill, by a mean 1.6 to 1.9 eV a molecule (47% to 57% of the mean size). Their spread doesn't show this error, and how it's shared among the steps is unknown.", "A random 162 steps were searched again on PET-MAD alone, about three times as hard and from another seed. In rev-vdW-DF2 its top was over 0.1 eV lower (about 14% of a typical barrier) in 24, and that much higher in 11. Only 10 of the lower ones were converged saddles that lead to the products, and those were at most 0.5 eV lower.", "As a test of the program alone, VASP made r²SCAN+rVV10 single points on the same structures for 1099 steps of smaller fragments without spin. Its barriers differed from our DFT code's by a mean 0.004 eV (0.6% of their mean size), and by at most 0.03."], "outcome": "The top is a saddle that was converged on DFT's forces, with a negative curvature along its mode. DFT relaxations from its two sides gave the structures before and after it. Those could stop at 0.05 eV/Å, so either may be a shelf and no true minimum. It's the highest point of a path of several stages, not all of which DFT followed.", "top_above_the_reactants_eV": {"rev-vdW-DF2": 1.56, "r²SCAN+rVV10": 1.67, "optB88-vdW": 1.53, "RPBE": 1.62, "range": "0.14 eV, 9% of their mean size (0.14 eV without RPBE)"}, "rates": {"about": "By transition-state theory, at kT/h over the highest in free energy of the top and the two sides, with no tunnelling, diffusion or count of equivalent paths. Where two fragments meet, a constant is per site, and is to be multiplied by both coverages. The adsorbate's atoms vibrate harmonically on a rigid slab, with imaginary modes and those under 50 cm⁻¹ raised to that, which understates the entropy of what is loosely bound.", "°C": [200, 300, 400], "forward": {"rev-vdW-DF2_zero_point_change_to_the_top_eV": -0.01, "rev-vdW-DF2_prefactor_over_the_top_at_300_°C_per_s": "2.5e+12", "log10_rate_constant_per_s": {"rev-vdW-DF2": [-4.1, -1.2, 0.9], "r²SCAN+rVV10": [-5.2, -2.1, 0.0], "optB88-vdW": [-3.8, -0.9, 1.1], "RPBE": [-4.8, -1.8, 0.4], "range": [1.4, 1.2, 1.1], "range_without_RPBE": [1.4, 1.2, 1.1]}}}, "in_rev-vdW-DF2": {"apart": {"Ru(C2H5)Cp(CO)2*": "Ru to 3 Ru; C to 3 Ru (×2); O to 1 Ru (×2)", "O*": "O to 3 Ru", "Ru(C2H5)Cp(CO)*": "Ru to 3 Ru; C to 1 Ru; H to 1 Ru; C to 2 Ru; O to 1 Ru", "CO2*": "O to 1 Ru (×2); C to 3 Ru"}, "along_the_path": {"before": {"eV_against_the_top_on_the_structures_mesh": -1.41, "parting_Ru1–C21_Å": 2.01, "forming_C21–O23_Å": 2.88, "bonded": "Ru to 3 Ru; C to 3 Ru (×2); O to 1 Ru (×2); O to 3 Ru"}, "top": {"eV_against_the_top_on_the_structures_mesh": 0.0, "parting_Ru1–C21_Å": 2.02, "forming_C21–O23_Å": 1.69, "bonded": "Ru to 3 Ru; C to 3 Ru; O to 1 Ru (×2); C to 2 Ru; O to 2 Ru"}, "after": {"eV_against_the_top_on_the_structures_mesh": -0.26, "parting_Ru1–C21_Å": 2.09, "forming_C21–O23_Å": 1.36, "bonded": "Ru to 3 Ru; C to 3 Ru; O to 1 Ru (×2); C to 2 Ru; O to 2 Ru"}}, "at_the_top": {"bonds_to_the_slab_Å": {"Ru1–Ru(s)": [2.78, 2.86, 3.06], "C19–Ru(s)": [2.11, 2.19, 2.26], "O20–Ru(s)": [2.12], "C21–Ru(s)": [2.15, 2.53], "O22–Ru(s)": [2.15], "O23–Ru(s)": [2.06, 2.1]}, "own_bonds_Å": {"Ru1–C2": 2.24, "C2–C5": 1.51, "Ru1–C9": 2.31, "Ru1–C11": 2.22, "C9–C11": 1.43, "Ru1–C13": 2.24, "C11–C13": 1.44, "Ru1–C15": 2.33, "C13–C15": 1.42, "Ru1–C17": 2.37, "C9–C17": 1.42, "C15–C17": 1.43, "Ru1–C19": 2.04, "C19–O20": 1.27, "Ru1–C21": 2.02, "C21–O22": 1.25, "C21–O23": 1.69}, "bader_charge_e": -1.34, "bader_charges_e": {"Ru1": 0.69, "C2": -0.11, "C5": 0.03, "C9": -0.08, "C11": -0.09, "C13": -0.1, "C15": -0.09, "C17": -0.1, "C19": 0.32, "O20": -1.05, "C21": 0.77, "O22": -1.11, "O23": -0.83}, "work_function_eV": {"clean": 5.29, "with_it": 4.5}, "d_band_centre_of_the_bonded_atoms_when_clean_eV": -1.46, "largest_move_of_a_slab_atom_Å": 0.12, "wavenumbers_cm-1": "450i 37 74 79 94 103 108 144 157 179 188 219 251 276 286 302 310 333 342 346 349 381 406 432 455 493 538 562 576 595 692 793 800 812 826 840 891 905 940 955 984 999 1015 1038 1052 1107 1165 1226 1238 1313 1339 1342 1359 1401 1406 1410 1429 1438 1453 2918 2949 2975 2986 3015 3033 3108 3147 3158 3169", "structure_Å": "Ru1 0.00 0.00 2.49; C2 -1.85 0.71 3.53; H3 -2.22 -0.19 4.03; H4 -2.56 0.94 2.72; C5 -1.74 1.88 4.49; H6 -1.30 2.77 4.02; H7 -2.76 2.15 4.82; H8 -1.17 1.64 5.40; C9 1.09 -1.50 3.87; H10 0.78 -2.54 3.92; C11 0.52 -0.42 4.60; H12 -0.25 -0.51 5.36; C13 1.20 0.79 4.21; H14 1.02 1.79 4.60; C15 2.16 0.44 3.23; H16 2.86 1.12 2.74; C17 2.09 -0.98 3.01; H18 2.76 -1.57 2.38; C19 -0.26 1.79 1.55; O20 -0.18 2.94 2.06; C21 -1.34 -1.40 1.92; O22 -2.55 -1.60 2.10; O23 -0.55 -2.84 1.53; Ru(s) -1.62 1.04 0.11; Ru(s) -0.24 -1.36 0.08; Ru(s) 1.15 1.00 0.07; Ru(s) -0.24 3.43 -0.01; Ru(s) -3.00 -1.33 0.01; Ru(s) -1.63 -3.73 0.01"}}, "notes": ["Whatever has over nine atoms other than H is in a wider cell than the rest. Each energy is taken against its own cell's clean slab."], "run_times": ["a search for a fragment's poses with the learned potential PET-MAD (122 atoms): 853 s on 16 vCPUs (AMD EPYC).", "a search for a step's saddles with the learned potential PET-MAD (123 atoms): 2,298 s on 16 vCPUs (AMD EPYC).", "rev-vdW-DF2 search for a saddle and its ends in our DFT code, with the learned potential PET-MAD choosing the steps (123 atoms): 1,162 s on 16 vCPUs (AMD EPYC).", "rev-vdW-DF2 relaxation of a slab in our DFT code (100 atoms): 82 s on 16 vCPUs (AMD EPYC).", "rev-vdW-DF2 single point on a slab in our DFT code, with a search for lower electronic states, 3 runs (100 to 123 atoms): 47 to 779 s each on 16 vCPUs (AMD EPYC).", "r²SCAN+rVV10 single point on a slab in our DFT code, with a search for lower electronic states, 2 runs (100 to 123 atoms): 266 to 338 s each on 16 vCPUs (AMD EPYC).", "optB88-vdW single point on a slab in our DFT code, with a search for lower electronic states, 2 runs (100 to 123 atoms): 78 to 158 s each on 16 vCPUs (AMD EPYC).", "RPBE single point on a slab in our DFT code, with a search for lower electronic states, 2 runs (100 to 123 atoms): 54 to 82 s each on 16 vCPUs (AMD EPYC).", "searches for saddles and their ends with a learned potential, and not DFT (123 atoms): 21 s on one shared H100.", "rev-vdW-DF2 force constants of an adsorbate by finite differences in our DFT code, 4 runs (123 atoms): 957 to 1,526 s each on 16 vCPUs (AMD EPYC)."]}